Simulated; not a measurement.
{"formula": "Ag2In2SeS3", "space_group": "C2", "property": "core-level shift in X-ray photoemission", "of": {"line": "S 2p", "reference": "2H-TaS₂, in space group 194"}, "method": {"name": "r²SCAN without spin–orbit coupling, with a core electron taken out of one atom in a supercell of 48 atoms, and the valence electrons relaxed (ΔSCF). Our own script subtracts the reference crystal's result", "program": "VASP 6.6.1, with our DFT code and pydefect 0.10.1 for a charged supercell's images", "known_error": "In our tests on 31 lines of mostly covalent crystals with a gap and no oxygen or halogen, it missed the measured shifts by 0.3 eV on average, usually too high, and by about 0.9 in diamond, AlN and ZnS, while in ionic oxides most shifts were about 1 eV too high."}, "notes": ["The hole leaves the supercell charged. The screening part includes a correction of +0.28 eV for its periodic images, with the electrons' permittivity of 6.9 to 7.1 that our DFT code gives in r²SCAN.", "Counted from the valence band's top, as the known error's measurements of such crystals are too, a shift tells as much of that top as of the atom's charge. Counted from the Fermi level, as most spectra are, the line would lie higher by up to that top's real distance from the conduction band. The top is r²SCAN's, whose error differs between kinds of state, so a small shift between two crystals with unlike tops may be the functional's.", "The sites of S are numbered as the structure lists them, and a value without a site is the mean over its atoms.", "A positive shift is a higher binding energy than the reference's. The initial-state part is from the level's depth in the ground state, and the screening part is positive where the hole is screened less well than in the reference. Satellites, vibrations and surfaces are left out.", "The level's depth is from the crystal's own cell, and the screening part from two runs of the supercell with the same settings, with the hole and without. There the hole's atom is a species of its own, and the others may have softer PAW files.", "The reference was calculated at its measured structure.", "The remaining notes are on the crystal's structure and ground state.", "r²SCAN+rVV10 puts Cu's and Ag's filled d levels too high, so such a compound's gap is typically 0.6 to 1.1 eV too narrow, and can close."], "structure": {"cell": {"a": 12.827, "b": 5.879, "c": 5.974, "beta": 117.4}, "sites": [["Ag", "4c", 0.1346, 0, 0.8647], ["In", "4c", 0.1251, 0.4866, 0.377], ["Se", "2a", 0, 0.7459, 0], ["S", "2b", 0, 0.2502, 0.5], ["S", "4c", 0.2479, 0.2338, 0.2631]], "relaxed_in": "r²SCAN+rVV10", "starting_structure": "a calculated one from the Open Quantum Materials Database"}, "values": {"binding_energy_from_the_valence_band_top_eV": 161.37, "binding_energy_shift_eV": 0.56, "initial_state_part_eV": 0.14, "screening_part_eV": 0.42, "binding_energy_from_the_valence_band_top_by_site_eV": {"S1": 161.37, "S2": 161.36}, "binding_energy_shift_by_site_eV": {"S1": 0.56, "S2": 0.55}, "initial_state_part_by_site_eV": {"S1": 0.15, "S2": 0.13}, "screening_part_by_site_eV": {"S1": 0.42, "S2": 0.42}, "counted_from": "the valence band's top", "reference_counted_from": "the Fermi level"}, "ground_state": {"method": "r²SCAN+rVV10", "program": "our DFT code", "energy_above_hull_meV_per_atom": 7, "magnetic_order": "none"}, "run_times": {"this_property": ["Our DFT code, r²SCAN DFPT permittivity and Born charges with their ground state (8 atoms, 180 k-points, further k-points of its own for the field's response): 43 s on 16 vCPUs (AMD EPYC).", "pydefect, image-charge correction: 1 s on 4 vCPUs (AMD EPYC).", "Its runs, timed or not, include those on its reference."]}}